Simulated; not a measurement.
{"material": "amorphous Ge₃₈Ga₂₇Se₃₅", "family": "selector and phase-change alloys", "design": {"base": "Ge", "second": "Ga", "second_percent": 27, "third": "Se", "third_percent": 35, "fourth": null, "fourth_percent": 0}, "nominal_atomic_percent": {"Ga": 27.0, "Ge": 38.0, "Se": 35.0}, "method": "One cell of this glass, which learned potentials quenched from the melt and DFT then relaxed. One cell's values scatter about the glass's. The melts were cooled under a load, which was chosen to bring six trial glasses near their measured densities. So fast a quench leaves more disorder than a real glass has, and the composition may really crystallise or unmix. The cells were relaxed in r²SCAN+rVV10 at one k-point, without spin, first by VASP and then more tightly by our DFT code, which moved this cell's atoms by up to 0.66 Å. The density, the neighbours, the spectrum and HSE06's levels are our DFT code's, of the cells as it left them. The moduli, the formation energy and any dielectric constant are VASP's, of the cells as VASP had left them. A cell counts as relaxed if no force is over 0.15 eV/Å. A learned potential proposes how the ions follow a strain or a field, and directions in which it slides are pinned. That can leave one cell's modulus a fifth too high. The moduli are Voigt's averages, an upper bound. Neighbours are counted within 0.4 Å of the sum of their covalent radii but not across four-membered rings, and their means are over the atoms. The mean bond length averages each kind of bond's median. The formation energy is from the elements' crystals and molecules, whose runs had their own cutoff and k-meshes, with no correction. The electrons' responses are plain r²SCAN's. The spectrum is our DFT code's, of independent electrons on a 2×2×2 mesh, with the empty bands raised by HSE06's shift. Tauc's line is fitted where α is 100,000 to 400,000 per cm. The index is at 1550 nm, from that spectrum alone. The index leaves out the defects' absorption, below the Tauc gap or under 0.25 eV in r²SCAN. From that cut up to the foot of the range of Tauc's fit, or to 0.2 eV above the cut if that is higher, ε₂ is capped by a curve of Tauc's form, (1 − cut/E)², which is scaled to meet the spectrum there, so that ε₂ falls to zero with no step. That shape is a choice. The cut, and the share of ε₂ that the cap keeps, are the whole glass's. A nearly gapless cell's index can be a fifth from the others'. In plain r²SCAN this cell's gap is 0.68 eV at Γ, but 0.59 eV on the spectrum's mesh, so a gap at Γ overstates its band gap.", "check_against_measurements": {"summary": "Against measurements on chalcogenide films and glasses, this method's mean error, and its root-mean-square error in a change, were: density 3% low and 4% (32 cases, and 1 with no value); Young's modulus 14% low and 20% (32 cases); index 7% high and 11% (18 cases); dielectric constant κ 4% high and 24% (8 cases, and 2 with no value); Tauc gap 22% low and 29% (27 cases). Over amorphous materials of all sorts, they were 1% high and 2% for 50 bond lengths, and 1% high and 13% for 53 coordination numbers. Between like materials the Tauc gap did no better than predicting no change. There were too few cases to judge dielectric constant κ. No formation energy or thermal conductivity was compared. The check didn't have the cap on the spectrum, or our DFT code's relaxation, spectra and levels, so the errors with those are untested.", "properties": {"density": {"bar": "met", "least_change_taken_as_resolved": "10%"}, "Young's modulus": {"bar": "missed, with an error in a change of 20%, against a bar of 13% and 44% for predicting no change", "least_change_taken_as_resolved": "22%"}, "refractive index": {"bar": "missed, with an error in a change of 11%, against a bar of 3.5% and 22% for predicting no change", "least_change_taken_as_resolved": "13%"}, "mean bond length": {"bar": "missed, with an error in a change of 2.7% among films, against a bar of 2% and 22% for predicting no change", "least_change_taken_as_resolved": "4%"}, "mean coordination number": {"bar": "missed, with an error in a change of 13% (15% among films), against a bar of 10% and 69% for predicting no change", "least_change_taken_as_resolved": "17%"}}, "failed": {"Tauc gap, between like materials": "an error in a change of 29%, against a bar of 9% and 24% for predicting no change"}}, "atoms_in_the_cell": {"Ga": 26, "Ge": 37, "Se": 34}, "density_g_per_cm3": 4.932, "youngs_modulus_gpa": null, "mean_coordination": 3.588, "mean_bond_length_angstrom": 2.471, "formation_energy_ev_per_atom": -0.232, "static_dielectric_constant": 14.776, "refractive_index": 3.368, "tauc_gap_ev": 1.023, "bulk_modulus_gpa": null, "shear_modulus_gpa": null, "electronic_dielectric_constant": 10.859, "hse06_gap_between_levels_at_gamma_ev": 1.005, "failures": [], "structure_from_the_learned_potential": {"cubic_cell_side_angstrom": 13.488, "positions_angstrom": {"Ga": [[11.409, 6.057, 6.273], [12.001, 8.249, 9.233], [7.903, 2.198, 3.773], [7.243, 5.58, 12.67], [10.12, 6.104, 11.413], [4.247, 4.771, 6.908], [13.354, 0.746, 9.322], [12.65, 7.149, 0.709], [4.905, 7.022, 10.077], [10.504, 11.949, 8.876], [1.258, 6.855, 5.926], [6.034, 12.69, 9.644], [9.523, 4.44, 1.352], [5.379, 1.775, 13.208], [7.705, 5.07, 5.587], [5.07, 8.551, 6.567], [0.776, 11.939, 9.63], [10.424, 12.99, 3.256], [11.228, 9.54, 3.489], [5.057, 3.246, 10.64], [11.665, 2.727, 5.752], [4.046, 4.403, 12.69], [8.627, 2.439, 11.571], [0.321, 4.713, 8.942], [4.013, 7.6, 13.466], [1.748, 10.596, 5.373]], "Ge": [[12.883, 13.128, 3.254], [1.97, 11.925, 0.392], [10.367, 0.73, 11.809], [6.089, 11.143, 0.777], [9.421, 12.983, 5.501], [1.11, 6.026, 1.744], [3.809, 2.755, 5.616], [5.484, 1.606, 4.143], [4.461, 12.738, 7.592], [2.454, 11.713, 11.427], [4.679, 10.773, 10.703], [5.414, 9.374, 12.604], [9.121, 11.916, 12.206], [13.399, 10.731, 3.73], [4.059, 12.348, 1.643], [9.324, 1.948, 5.706], [11.085, 2.577, 1.995], [0.944, 10.008, 1.537], [2.082, 2.124, 1.955], [3.164, 1.331, 7.537], [0.937, 0.355, 7.111], [8.972, 8.761, 4.876], [7.351, 11.744, 4.972], [0.482, 0.358, 1.127], [5.22, 12.886, 5.235], [3.031, 2.216, 9.845], [4.377, 1.271, 1.962], [0.029, 3.539, 12.478], [7.579, 10.619, 2.706], [12.336, 5.697, 12.192], [0.799, 5.211, 4.097], [0.738, 2.77, 10.288], [1.705, 2.887, 4.281], [2.128, 11.672, 7.517], [12.145, 1.684, 13.382], [1.957, 4.042, 0.456], [0.012, 1.254, 5.066]], "Se": [[10.906, 0.8, 9.398], [5.352, 5.741, 0.819], [7.514, 3.204, 0.12], [12.682, 8.056, 6.741], [9.788, 7.924, 9.879], [11.255, 7.344, 2.696], [8.302, 11.474, 9.823], [8.434, 4.631, 10.532], [7.878, 3.255, 7.115], [5.53, 6.334, 5.529], [11.876, 4.742, 4.295], [6.803, 1.594, 10.0], [7.747, 4.571, 3.22], [2.968, 8.459, 5.205], [12.991, 9.334, 13.31], [6.88, 12.943, 12.919], [9.138, 6.601, 0.235], [9.106, 1.05, 1.908], [10.948, 11.536, 6.607], [6.822, 7.801, 11.356], [2.238, 5.842, 7.854], [3.077, 6.433, 11.524], [5.639, 5.034, 8.923], [7.237, 9.847, 6.486], [2.59, 8.028, 1.896], [4.14, 8.982, 8.868], [9.888, 10.949, 1.95], [3.6, 0.408, 11.398], [3.81, 11.404, 3.9], [12.251, 10.595, 10.024], [9.126, 6.85, 6.429], [0.086, 6.783, 10.355], [7.378, 8.294, 3.114], [11.669, 4.261, 7.853]]}}, "structure_relaxed_by_dft": {"cubic_cell_side_angstrom": 13.425, "positions_angstrom": {"Ga": [[11.34, 6.023, 6.262], [11.931, 8.201, 9.152], [7.94, 2.176, 3.711], [7.187, 5.596, 12.68], [10.033, 6.109, 11.327], [4.223, 4.756, 6.807], [13.28, 0.731, 9.257], [12.552, 7.047, 0.701], [4.836, 7.058, 10.023], [10.5, 11.89, 8.812], [1.284, 6.814, 5.902], [6.054, 12.551, 9.361], [9.552, 4.447, 1.309], [5.339, 1.033, 12.784], [7.667, 4.996, 5.625], [5.1, 8.528, 6.561], [0.741, 11.917, 9.693], [10.425, 12.923, 3.189], [11.185, 9.5, 3.46], [4.952, 3.537, 10.599], [11.645, 2.675, 5.752], [4.046, 4.536, 12.652], [8.654, 2.527, 11.646], [0.264, 4.72, 8.873], [3.947, 7.617, 13.424], [1.642, 10.506, 5.449]], "Ge": [[12.866, 13.07, 3.212], [1.931, 11.815, 0.415], [10.318, 0.729, 11.777], [5.999, 10.962, 0.875], [9.403, 12.866, 5.422], [1.091, 5.972, 1.732], [3.844, 2.782, 5.446], [5.517, 1.615, 3.98], [4.374, 12.737, 7.459], [2.482, 11.632, 11.412], [4.737, 10.805, 10.689], [5.39, 9.337, 12.547], [9.193, 11.761, 12.071], [13.345, 10.686, 3.699], [3.985, 12.253, 1.646], [9.3, 1.878, 5.694], [11.198, 2.634, 1.991], [0.932, 9.892, 1.53], [2.114, 2.098, 1.83], [3.153, 1.419, 7.417], [0.943, 0.431, 7.074], [8.96, 8.648, 4.886], [7.303, 11.667, 4.918], [0.495, 0.357, 1.082], [5.208, 12.876, 5.137], [3.073, 2.322, 9.706], [4.429, 1.254, 1.737], [0.065, 3.512, 12.333], [7.534, 10.458, 2.733], [12.23, 5.625, 12.104], [0.823, 5.156, 4.086], [0.756, 2.779, 10.155], [1.717, 2.83, 4.171], [2.033, 11.664, 7.529], [12.136, 1.686, 13.282], [1.962, 4.044, 0.389], [0.051, 1.239, 5.011]], "Se": [[10.812, 0.821, 9.325], [5.306, 5.832, 0.92], [7.498, 3.29, 0.195], [12.626, 8.025, 6.681], [9.712, 7.928, 9.792], [11.221, 7.285, 2.75], [8.254, 11.415, 9.742], [8.409, 4.591, 10.441], [7.72, 3.079, 7.075], [5.531, 6.329, 5.498], [11.827, 4.696, 4.313], [6.489, 1.522, 10.592], [7.806, 4.56, 3.268], [2.986, 8.47, 5.232], [12.926, 9.218, 13.234], [7.135, 12.752, 13.217], [9.128, 6.641, 0.222], [9.198, 1.12, 1.851], [10.877, 11.37, 6.553], [6.783, 7.76, 11.31], [2.252, 5.796, 7.822], [3.003, 6.511, 11.477], [5.637, 5.093, 8.824], [7.246, 9.818, 6.487], [2.549, 7.999, 1.929], [4.107, 9.066, 8.855], [9.808, 10.87, 1.905], [3.12, 0.629, 11.584], [3.654, 11.487, 3.929], [12.195, 10.513, 10.014], [9.06, 6.788, 6.488], [0.053, 6.76, 10.287], [7.327, 8.162, 3.163], [11.55, 4.221, 7.845]]}}, "structure_as_vasp_had_left_it": {"cubic_cell_side_angstrom": 13.432, "positions_angstrom": {"Ga": [[11.34, 6.036, 6.236], [11.967, 8.217, 9.178], [7.88, 2.152, 3.728], [7.205, 5.566, 12.611], [10.065, 6.103, 11.328], [4.235, 4.775, 6.854], [13.299, 0.74, 9.284], [12.57, 7.065, 0.733], [4.902, 7.057, 10.026], [10.546, 11.882, 8.811], [1.286, 6.831, 5.927], [6.134, 12.579, 9.366], [9.538, 4.413, 1.389], [5.388, 1.598, 13.132], [7.654, 5.02, 5.571], [5.086, 8.533, 6.568], [0.79, 11.975, 9.777], [10.408, 12.919, 3.197], [11.182, 9.502, 3.481], [5.049, 3.355, 10.505], [11.657, 2.679, 5.763], [4.052, 4.358, 12.633], [8.608, 2.428, 11.501], [0.267, 4.755, 8.899], [3.962, 7.549, 13.384], [1.648, 10.515, 5.458]], "Ge": [[12.855, 13.073, 3.235], [1.954, 11.851, 0.424], [10.324, 0.718, 11.747], [6.0, 11.102, 0.826], [9.415, 12.886, 5.445], [1.11, 5.977, 1.749], [3.806, 2.777, 5.562], [5.468, 1.625, 4.118], [4.398, 12.663, 7.516], [2.62, 11.786, 11.454], [4.832, 10.84, 10.707], [5.384, 9.351, 12.583], [9.068, 11.841, 12.11], [13.356, 10.681, 3.707], [3.979, 12.3, 1.692], [9.312, 1.905, 5.67], [11.055, 2.482, 2.022], [0.968, 9.905, 1.531], [2.053, 2.119, 1.92], [3.16, 1.338, 7.483], [0.941, 0.362, 7.104], [8.927, 8.685, 4.827], [7.314, 11.694, 4.918], [0.48, 0.353, 1.109], [5.201, 12.861, 5.199], [3.037, 2.288, 9.755], [4.352, 1.278, 1.939], [0.03, 3.505, 12.381], [7.559, 10.56, 2.678], [12.25, 5.645, 12.137], [0.827, 5.175, 4.115], [0.727, 2.808, 10.184], [1.689, 2.85, 4.259], [2.037, 11.611, 7.575], [12.106, 1.655, 13.309], [1.949, 4.02, 0.413], [0.043, 1.216, 5.06]], "Se": [[10.829, 0.816, 9.306], [5.333, 5.743, 0.834], [7.469, 3.168, 0.085], [12.631, 8.034, 6.691], [9.738, 7.899, 9.766], [11.192, 7.282, 2.747], [8.315, 11.373, 9.719], [8.399, 4.602, 10.449], [7.765, 3.143, 7.049], [5.51, 6.334, 5.478], [11.841, 4.685, 4.294], [6.697, 1.526, 10.074], [7.725, 4.542, 3.209], [2.983, 8.468, 5.219], [12.956, 9.23, 13.251], [6.793, 12.837, 12.802], [9.117, 6.564, 0.234], [9.026, 0.996, 1.834], [10.909, 11.376, 6.54], [6.827, 7.797, 11.334], [2.26, 5.829, 7.856], [3.075, 6.37, 11.44], [5.688, 5.095, 8.823], [7.247, 9.819, 6.468], [2.592, 7.983, 1.906], [4.121, 9.049, 8.868], [9.856, 10.867, 1.88], [3.239, 0.761, 11.707], [3.689, 11.45, 3.963], [12.237, 10.53, 10.035], [9.056, 6.812, 6.413], [0.086, 6.789, 10.338], [7.284, 8.25, 3.091], [11.558, 4.255, 7.844]]}}, "notes_on_the_results": {"why_null": "Values of youngs_modulus_gpa, bulk_modulus_gpa and shear_modulus_gpa that aren't known to be sound are left out."}, "run_times": ["melt and quench on a learned NEP in LAMMPS, and an anneal on PET-MAD-S 1.6, 6 runs (97 to 103 atoms): 1,007 to 1,607 s each on 4 vCPUs (AMD EPYC).", "r²SCAN+rVV10 relaxation in our DFT code, 6 runs (97 to 103 atoms): 68 to 162 s each on 8 vCPUs (AMD EPYC, Intel Xeon).", "r²SCAN optical spectrum and HSE06 levels in our DFT code, 6 runs (97 to 103 atoms): 99 to 207 s each on 16 vCPUs (AMD EPYC, Intel Xeon)."]}